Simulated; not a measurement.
{"formula": "Ga2ThBr6", "space_group": "Pnnm", "property": "Bader charges", "method": {"name": "r²SCAN+rVV10, with Bader's analysis of the density", "program": "our DFT code", "known_error": "In our tests on over 100 crystals, our DFT code's and VASP's mean charges of an element differed by 0.01 e in the median, and by about 0.3 e at most, in perchlorates, where our DFT code's match a calculation with all the electrons."}, "notes": ["A Bader charge is not an oxidation state: in a salt it's usually smaller, and in an alloy it also counts how the atoms share the space.", "Our own script averages the atoms' charges, and gives any maximum of the density on a bond between two like atoms of a non-metal or metalloid to those atoms.", "The values leave out spin–orbit coupling.", "The remaining notes are on the crystal's structure and ground state.", "The gap of a halide in r²SCAN+rVV10 is typically 25 to 35% too narrow, by our tests."], "caution": "The crystal's structure or ground state is in some doubt; see the notes after the results.", "structure": {"cell": {"a": 6.47, "b": 7.823, "c": 12.617}, "sites": [["Ga", "4e", 0, 0, 0.1669], ["Th", "2c", 0, 0.5, 0], ["Br", "4g", 0.2545, 0.2033, 0], ["Br", "8h", 0.2415, 0.6657, 0.1583]], "relaxed_in": "r²SCAN+rVV10", "starting_structure": "a calculated one from the Alexandria database"}, "values": {"mean_charges_e": {"Ga": 0.69, "Th": 2.43, "Br": -0.64}, "mean_basin_volumes_Å3": {"Ga": 23.8, "Th": 21.5, "Br": 40.5}}, "ground_state": {"method": "r²SCAN+rVV10", "program": "our DFT code", "energy_above_hull_meV_per_atom": 98, "magnetic_order": "none"}, "notes_on_the_results": {"notes": ["The basins leave out 2% of the cell, where the density is under 0.001 electrons per bohr³.", "The remaining notes are on the crystal's structure and ground state.", "Another structure of this formula, one built by analogy with a form of In₂ThBr₆, in space group C2/c, lies 28 meV per atom below the crystal."]}, "run_times": {"this_property": ["Our DFT code, r²SCAN+rVV10 single point with Bader charges (18 atoms, 72 k-points): 19 s on 16 vCPUs (Intel Xeon)."]}}